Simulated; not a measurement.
{"formula": "SrPdGa3", "space_group": "Cmcm", "property": "surface energy and work function", "of": {"face": "(0 0 1)", "terminations": ["SrPdGa, with 2 Ga at 1.50 Å beneath it as cut", "2 Ga, with SrPdGa at 1.50 Å beneath it as cut"]}, "method": {"name": "r²SCAN on a slab", "program": "dft", "known_error": "In our r²SCAN tests, work functions were 0.2 eV too low on average and up to 0.7 (37 faces of 16 crystals), and five elements' mean surface energies within 21% of measurement; compounds' are untested."}, "notes": ["The surface stress is rough: in our test on one face of a metal, it went from 0.8 to 1.9 N/m with the mesh and the thickness.", "The cut breaks 17.9 Sr–Ga (3.19 to 3.45 Å), 11.9 Ga–Ga (2.65 to 3.00 Å), 6.0 Pd–Ga (2.56 Å) and 6.0 Sr–Pd (3.32 Å) bonds per nm², for the two new faces together.", "The slab's two sides differ, so its energy and stress are their means, and any pair of numbers is in the order of the terminations.", "The slab is bare and stoichiometric. A learned potential (PET-OMat) chose its cut and starting positions, from which r²SCAN relaxed it, with its middle held. A reconstruction may have been missed, and no other thickness was tried."], "values": {"mean_surface_energy_J_per_m2": 1.07, "work_function_eV": [3.23, 4.18], "mean_tensile_surface_stress_averaged_over_directions_N_per_m": 0.3, "outer_atoms_move_out_from_slab_middle_A": [{"Sr": 0.03, "Pd": -0.24, "Ga": 0.04}, {"Ga": -0.21}]}, "structure": {"cell": {"a": 6.431, "b": 10.451, "c": 5.991}, "sites": [["Sr", "4c", 0, 0.2351, 0.25], ["Pd", "4c", 0, 0.9011, 0.25], ["Ga", "4c", 0, 0.6599, 0.25], ["Ga", "8e", 0.2804, 0, 0]], "relaxed_in": "r²SCAN", "starting_structure": "a calculated one from the Materials Project", "slab": {"atoms": 30, "thickness_A": 18.0, "surface_cell": {"a": 6.14, "b": 6.14, "gamma": 116.8}}}, "ground_state": {"method": "r²SCAN", "program": "dft", "energy_above_hull_meV_per_atom": 0, "magnetic_order": "none"}, "notes_on_the_results": {"notes": ["Another cut of this face gives 1.05 J/m²."]}, "run_times": {"this_property": ["The learned potential PET-OMat, first guess at the structure, which DFT may not use (10 atoms): 11 s on 4 vCPUs (AMD EPYC).", "The learned potential PET-OMat, screening and relaxations of candidate slabs, 4 runs (at most 112 atoms): from 56 s (1 face) to 3.4 min (13 faces) on 16 vCPUs, summing to 6.6 min.", "r²SCAN relaxation in a fixed cell, 5 runs (cell with vacuum): from 51 s (30 atoms, 42 k-points, 5 steps) to 2.2 min (60 atoms, 24 k-points, 5 steps) on 16 vCPUs (AMD EPYC), summing to 6.7 min.", "r²SCAN single point, 9 runs: from 20 s (10 atoms, 891 k-points) to 2.2 min (60 atoms, 54 k-points, cell with vacuum) on 16 vCPUs (AMD EPYC), summing to 11 min.", "Together these used 6.4 vCPU-hours.", "These runs were for 5 cuts of its faces together."]}}